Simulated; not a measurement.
{"formula": "Fe3Pd4", "space_group": "C2/m", "property": "relaxed structure and formation energy", "method": {"name": "r²SCAN", "program": "dft", "known_error": "On magnetic metals in our tests, it missed measured formation enthalpies by 0.08 eV per atom and volumes by 2% on average. Its competing phases and elements may have used one too. Put on one zero, their energies agreed within 0.13 meV per atom in nine of ten, but about one magnetic run in fifty ended in another state."}, "notes": ["A learned potential took the relaxation's first steps, and DFT finished it. No distortion of lower symmetry was looked for, except any that an order of spins or orbitals brings, so the crystal may be unstable against one.", "The hull is built from a list of measured and predicted phases of these elements, in the same method. Most of those were relaxed by a learned potential and then loosely by DFT, which in a few left the potential's cell as it was.", "In our tests the cohesive energies of 22 transition metals missed by 0.4 eV per atom on average, and a compound carries its elements' errors in proportion.", "The states at the Fermi level are averaged over about 0.1 eV.", "A label such as Fe1 counts that element's sites, in the structure's order.", "The formation energy is relative to ferromagnetic bcc Fe and fcc Pd (ferromagnetic in r²SCAN, unlike the real metal; the moments lower it by about 10 meV per atom).", "Our list of phases has no other structure of this formula, so none was compared.", "r²SCAN puts the magnetic metals Cr, Fe and Co too low in energy beside many of their compounds, so one that has been made can seem unstable, most of all where that element is among its competing phases. In our tests, the formation energies of CoSb, Co₂P, Zr₂Co, HfCo₂, FeGe, FeSi and Cr₃Si lay about 0.1 to 0.2 eV per atom above measured ones, but those of Pt's alloys with Cr or Fe (CrPt₃, FePt, FePt₃ and Fe₃Pt) lay about as far below.", "r²SCAN can give a metal moments that are too large, or that the real one lacks, and can choose the wrong order."], "structure": {"cell": {"a": 8.71, "b": 3.814, "c": 5.893, "beta": 94.54}, "sites": [["Fe", "2a", 0, 0, 0], ["Fe", "4i", 0.2748, 0, 0.857], ["Pd", "4i", 0.1456, 0, 0.4151], ["Pd", "4i", 0.4346, 0, 0.2645]], "relaxed_in": "r²SCAN", "before_relaxation": {"source": "a calculated one from the Alexandria database", "space_group": "C2/m", "cell": {"a": 8.648, "b": 3.814, "c": 6.052, "beta": 96.73}, "sites": [["Fe", "2a", 0, 0, 0], ["Fe", "4i", 0.2802, 0, 0.8562], ["Pd", "4i", 0.1439, 0, 0.4177], ["Pd", "4i", 0.4292, 0, 0.2633]]}}, "values": {"formation_energy_eV_per_atom": -0.106, "energy_above_hull_meV_per_atom": 34, "cohesive_energy_eV_per_atom": 4.45, "band_gap_eV": 0.0, "states_at_fermi_level_per_eV_per_atom": 0.53, "unenhanced_sommerfeld_coefficient_mJ_per_K2_per_mol_of_atoms": 1.24, "density_g_per_cm3": 10.09, "volume_Å3_per_atom": 13.94, "magnetic_order": "ferromagnetic", "kind_of_order_is_decided_in_this_method": true, "net_moment_μB_per_formula_unit": 10.57, "dimensions_of_bonding": 3, "is_polar": false, "nearest_neighbours_Å": {"Fe–Pd": 2.56, "Fe–Fe": 2.6}, "neighbours": {"Fe1": "6 Pd (4 at 2.56 and 2 at 2.66 Å) and 6 Fe (2 at 2.60 and 4 at 2.82 Å) [cuboctahedron]", "Fe2": "5 Fe (3 at 2.60 and 2 at 2.82 Å) and 7 Pd at 2.62 to 2.75 Å [cuboctahedron]", "Pd1": "4 Fe (2 at 2.62, 1 at 2.66 and 1 at 2.75 Å) and 8 Pd at 2.73 to 2.81 Å [cuboctahedron]", "Pd2": "6 Fe (2 at 2.56, 2 at 2.68 and 2 at 2.70 Å) and 6 Pd at 2.73 to 2.92 Å [cuboctahedron]"}, "lowest_mixture_of_other_formulas": [{"formula": "FePd2", "space_group": "I4/mmm", "share_of_atoms": 0.771, "formation_energy_eV_per_atom": -0.161, "structure_is_from": "Alexandria"}, {"formula": "Fe3Pd", "space_group": "P4/nmm", "share_of_atoms": 0.229, "formation_energy_eV_per_atom": -0.07, "structure_is_from": "our own calculations"}], "energy_above_that_mixture_meV_per_atom": 34}, "notes_on_the_results": {"notes": ["The relaxed crystal is itself among the listed phases, one from Alexandria."]}, "run_times": {"relaxation_and_ground_state": ["The learned potential PET-OMat, first guess at the structure, which DFT may not use (7 atoms): 11 s on 4 vCPUs (AMD EPYC).", "r²SCAN single point, 2 runs (7 atoms): 10 s (96 k-points, spin-polarised) and 12 s (480 k-points, light settings) on 4 vCPUs (AMD EPYC).", "r²SCAN single point, 19 runs (spin-polarised): from 6 s (7 atoms, 480 k-points, light settings) to 49 s (28 atoms, 240 k-points) on 16 vCPUs (AMD EPYC), summing to 5.5 min.", "r²SCAN relaxation, 6 runs (spin-polarised): from 13 s (7 atoms, 400 k-points, 7 steps) to 2.0 min (28 atoms, 240 k-points, 4 steps) on 16 vCPUs (AMD EPYC), summing to 3.9 min.", "r²SCAN single point (7 atoms, 480 k-points, spin-polarised, light settings): 20 s on 16 vCPUs (AMD EPYC).", "r²SCAN single point with band energies, 2 runs (7 atoms, 960 k-points, spin-polarised): 23 s (bands at 296 k-points) and 24 s (bands at 297 k-points) on 16 vCPUs (AMD EPYC).", "Together these used 2.8 vCPU-hours."]}}